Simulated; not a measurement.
{"formula": "CaMn2C2", "space_group": "I4/mmm", "property": "magnetic ground state among collinear orders", "method": {"name": "r²SCAN", "program": "dft", "known_error": "On metals of V to Ni other than oxides and halides in our tests, it told rightly whether a magnet has a net moment or is an antiferromagnet in 82 of 96, made strong magnets' net moments 14% too large on average, and gave moments to 13 of 22 that have no magnetic order. Its competing phases and elements may have used any of our builds. Put on one zero, their energies agreed within 0.13 meV per atom in nine of ten, but about one magnetic run in fifty ended in another state."}, "notes": ["The moments are spins alone, and a site's is that within a sphere whose radius is about 0.4 of its atom's shortest bond.", "Plain r²SCAN's moments in the antiferromagnetic metals that we tested were about right where the measured ones are large, but 1 to 2 μB too high where those are about 2 μB or less. Plain r²SCAN also gives moments, small or large, to many metals that have no magnetic order."], "caution": "Some of these results are doubtful; see the notes after them.", "structure": {"cell": {"a": 3.437, "c": 10.532}, "sites": [["Ca", "2a", 0, 0, 0], ["Mn", "4d", 0, 0.5, 0.25], ["C", "4e", 0, 0, 0.3434]], "relaxed_in": "r²SCAN", "starting_structure": "a calculated one from the Open Quantum Materials Database"}, "values": {"magnetic_order": "antiferromagnetic", "kind_of_order_is_decided_in_this_method": true, "net_moment_μB_per_formula_unit": 0.0, "site_moments_μB": {"Mn": [1.9, -1.9], "C": [0.14, -0.14]}, "list_of_orders": [{"order": "the ground state's order (spins opposed in none of the Mn–Mn pairs at 2.43 Å and all at 5.25 Å)", "energy_meV_per_magnetic_atom": -7.1}, {"order": "parallel spins", "energy_meV_per_magnetic_atom": 0}, {"order": "spins opposed in none of the Mn–Mn pairs at 2.43 Å and half at 5.25 Å", "energy_meV_per_magnetic_atom": 0.6}, {"order": "spins opposed in all of the Mn–Mn pairs at 2.43 Å and none at 5.25 Å", "energy_meV_per_magnetic_atom": 136}]}, "ground_state": {"method": "r²SCAN", "program": "dft", "energy_above_hull_meV_per_atom": 90}, "notes_on_the_results": {"notes": ["By their coarse meshes of k-points, the list's energies can be several meV off.", "Another structure of this formula, one from Alexandria in space group Fddd, lies 19 meV per atom below the crystal.", "Spins are parallel out to 4.86 Å, and opposed in all of the Mn–Mn pairs at 5.27 Å and in none at 5.43 Å. The spins form alternating (001) layers, 5.3 Å apart.", "This is the lowest state found from 16 collinear starts. The list's distances and energies, per Mn, are from rougher runs with fewer k-points, on the structure relaxed from parallel spins. With the two compared states relaxed and with the full k-points, this state lies 7.8 meV per Mn below parallel spins. The list leaves out further states, from +138 up."]}}